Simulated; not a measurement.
{"formula": "BiSeI", "space_group": "Pnma", "property": "spin–orbit splittings at the band edges", "method": {"name": "r²SCAN with spin–orbit coupling", "program": "dft", "known_error": "In our tests on 11 semiconductors with no atom heavier than tellurium, r²SCAN's split-off energies were typically 5% under the measured ones (in Carrier and Wei, arXiv:cond-mat/0403409), while its gaps are usually too narrow, and its spin splittings have had only one test against measurement (Sakano et al., arXiv:1205.3005)."}, "notes": ["The bands, and so the gap, were made self-consistent with spin–orbit coupling, with no atom moved.", "The crystal has an inversion, which with time reversal keeps every level twofold, so no band's spins are split.", "Coordinates of k are in the reciprocal axes of the conventional cell.", "The remaining notes are on the crystal's structure and ground state.", "Without spin–orbit coupling, the gap in r²SCAN+rVV10 of a compound of Pb, Bi or Po can be far wider than the real one, as it is in PbTe and Bi₂Te₃.", "With spin–orbit coupling a gap in r²SCAN+rVV10 is usually too narrow, so it needn't be nearer the real one than the gap without."], "structure": {"cell": {"a": 8.795, "b": 4.226, "c": 10.663}, "sites": [["Bi", "4c", 0.1256, 0.25, 0.1285], ["Se", "4c", 0.3313, 0.25, 0.4511], ["I", "4c", 0.0152, 0.25, 0.6735]], "relaxed_in": "r²SCAN+rVV10", "starting_structure": "a measured one from the Crystallography Open Database"}, "values": {"r²SCAN_gap_without_the_coupling_eV": 1.84, "r²SCAN_gap_with_the_coupling_eV": 1.11, "valence_top_at": "near k = (0, 0, 0.42)", "conduction_bottom_at": "Γ", "valence_spin_splitting_meV": 0, "valence_spin_splitting_coefficient_α_eV_Å": 0, "conduction_spin_splitting_meV": 0, "conduction_spin_splitting_coefficient_α_eV_Å": 0}, "measured": ["Measured: band gap 1.32 eV (SbSI type).", "Measured: optical gap 1.28 eV (optical absorption)."], "ground_state": {"method": "r²SCAN+rVV10", "program": "dft", "energy_above_hull_meV_per_atom": 0, "magnetic_order": "none"}, "notes_on_the_results": {"notes": ["Without the coupling, neither edge is a threefold level that lies clear of the other bands, so no split-off energy is given."]}, "run_times": {"this_property": ["r²SCAN single point, 2 runs (12 atoms): 11 s (36 k-points) and 19 s (108 k-points) on 4 vCPUs (AMD EPYC).", "r²SCAN single point with band energies (12 atoms, 36 k-points, bands at 67 k-points): 10 s on 16 vCPUs (Intel Xeon).", "r²SCAN single point with band energies, 4 runs (12 atoms, 36 k-points): from 21 s (bands at 10 k-points) to 37 s (bands at 24 k-points) on 4 vCPUs (AMD EPYC), summing to 2.0 min.", "r²SCAN+SOC single point with band energies (12 atoms, 36 k-points, with a search for the band edges over many further k-points): 15 s on 16 vCPUs (AMD EPYC).", "Together these used 17 vCPU-minutes."]}}